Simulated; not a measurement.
{"formula": "BaMgBiSb", "space_group": "I4/mmm", "property": "Bader charges", "method": {"name": "r²SCAN+rVV10, with Bader's analysis of the density", "program": "our DFT code", "known_error": "In our tests on over 100 crystals, our DFT code's and VASP's mean charges of an element differed by 0.01 e in the median, and by about 0.3 e at most, in perchlorates, where our DFT code's match a calculation with all the electrons."}, "notes": ["A Bader charge is not an oxidation state: in a salt it's usually smaller, and in an alloy it also counts how the atoms share the space.", "Our own script averages the atoms' charges, and gives any maximum of the density on a bond between two like atoms of a non-metal or metalloid to those atoms.", "Electrons between the atoms, as in an electride, count as an atom's unless the density has a maximum there.", "The values leave out spin–orbit coupling."], "caution": "The crystal's structure or ground state is in some doubt; see the notes after the results.", "values": {"mean_charges_e": {"Ba": 1.28, "Mg": 1.54, "Bi": -0.59, "Sb": -2.24}, "mean_basin_volumes_Å3": {"Ba": 29.7, "Mg": 7.4, "Bi": 41.0, "Sb": 54.3}}, "structure": {"cell": {"a": 4.627, "c": 24.734}, "sites": [["Ba", "4e", 0, 0, 0.1135], ["Mg", "4d", 0, 0.5, 0.25], ["Bi", "4c", 0, 0.5, 0], ["Sb", "4e", 0, 0, 0.3198]], "relaxed_in": "r²SCAN+rVV10", "starting_structure": "a calculated one from the Open Quantum Materials Database"}, "ground_state": {"method": "r²SCAN+rVV10", "program": "our DFT code", "energy_above_hull_meV_per_atom": 0, "magnetic_order": "none"}, "notes_on_the_results": {"notes": ["The remaining notes are on the crystal's structure and ground state.", "The ground state's bands, in r²SCAN+rVV10, touch or overlap only slightly, and that functional can close a real gap.", "Spin–orbit coupling takes the ground state's density of states at the Fermi level from 0.16 to 0.12 per eV per atom."]}, "run_times": {"this_property": ["Our DFT code, r²SCAN+rVV10 single point with Bader charges (8 atoms, 128 k-points): 18 s on 4 vCPUs (AMD EPYC)."]}}